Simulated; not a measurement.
{"material": "amorphous SiO₂/largely crystalline HfO₂ with an oxide layer of 50% La and 50% Sc", "family": "dipole layers between amorphous silica and largely crystalline hafnia", "design": {"dopant": "La", "codopant": "Sc", "share": 50}, "added_cations_1e14_per_cm2": {"La": 3.63, "Sc": 3.63}, "method": "Learned potentials made this structure. NEP89 quenched the two films, and PET-MAD relaxed them, and then, with every mass set to 25 u, melted the middle of the stack at 5000 K, held it at 3200 K for 4.5 ps, cooled it to 1400 K in 9 ps and then to 100 K, and relaxed it. r²SCAN at 500 eV (PAW, Γ point, dipole correction) then relaxed it for up to 12 steps, towards 0.12 eV/Å. Atoms tagged 0 stayed where the potentials put them, and those tagged 2 moved as one body. The undoped stacks' and crystalline oxides' values were calculated beforehand in the DFT code, with the same PAW files. A threshold shift is the vacuum step of a blank, which is the same stack with a layer of HfO₂, less this stack's.", "check_against_measurements": "This method missed its check: for six elements, differences between mean shifts were 0.32 V off, where 0.25 was allowed and predicting no change gives 0.44. That supports a large change's direction, and not its size. The other quantities are unchecked. Measured with Sc alone, in other stacks: −0.05 V for a whole film of its oxide, with fixed charge taken out (Adachi et al., ECS Transactions 11(4), 157, 2007).", "limits": "There is no silicon channel, gate metal or fixed charge, and the layer was put at the interface by hand. The potentials have no explicit long-range electrostatics. PET-MAD's energies favour large dipoles more than r²SCAN's do, so it probably exaggerates differences between layers. The slab's free faces can set its gap. The melt's height is fixed by an assumed volume for each oxide, which the added thickness mostly repeats.", "note": "This is one small glass. Its step scatters from glass to glass by 0.6 to 1.2 V, depending on the layer, so only the mean of many is a prediction. A state's shares are as the DFT code divides it among the atoms, and another division would give other shares.", "zero_of_the_shifts": "The blank only adds HfO₂ to HfO₂, which should shift nothing, yet its vacuum step lies 0.26 ± 0.05 V from that of the stack with no layer, for an unknown cause. So the zero of these shifts is unsure by about that much, and those from the blank were mostly more negative than the measured ones.", "threshold_shift_of_all_cells_V": {"mean": -0.437, "standard_error": 0.065, "cells": 128, "mean_from_the_stack_with_no_layer": -0.172}, "r2SCAN": {"vacuum_step_hafnia_less_silica_eV": -0.458, "slab_gap_eV": 3.839, "highest_filled_state_shares": {"O": 0.94, "Si": 0.0, "Hf": 0.05, "La": 0.0, "Sc": 0.0}, "lowest_empty_state_shares": {"O": 0.38, "Si": 0.04, "Hf": 0.08, "La": 0.45, "Sc": 0.04}, "threshold_shift_V": -1.062, "largest_force_left_eV_per_angstrom": 0.078, "dopants": {"La": {"effective_coordination_number": 5.16, "oxygen_bond_angstrom": 2.432, "share_of_its_oxygens_on_Si": 0.52, "share_of_its_oxygens_on_Hf": 0.48}, "Sc": {"effective_coordination_number": 4.56, "oxygen_bond_angstrom": 2.041, "share_of_its_oxygens_on_Si": 0.45, "share_of_its_oxygens_on_Hf": 0.5}}, "Si_O_Si_bridges": 41, "oxygens_on_one_Si": 15, "O_O_bonds": 0}, "structure_from_the_learned_potentials": {"cell_angstrom": [10.5, 10.5, 29.0], "elements": "O Si O Si O O O Si O O Si Si O O Si Si O Si O Si O O O O O O Si O O Si Si O Si O O O O O O O O O Si O Si Si Si Si O O O O O O O O Si Si O O O O Si Si O O Si O O O O Si O O Hf O Hf O O O O O O O Hf Hf O Hf O O O O O O O O O O O Hf O Hf O O O Hf Hf O Hf O Hf O O O O Hf O O O O O Hf Hf Hf O Hf O Hf O O O O O Hf Hf O Hf Hf Hf O Hf O Hf O O O La O O La O La O O Sc O O Sc O Sc O O La Sc", "tags": "10011010111001110001011000111001110010000001100101111000100010110011111012112111111111122212211122222221211122212221212122211111222121122221112211111111111111111111", "positions_angstrom": [[6.106, 0.79, 12.069], [8.084, 5.656, 6.535], [2.458, 1.23, 7.732], [2.9, 3.236, 11.327], [4.095, 6.315, 9.961], [4.621, 7.228, 5.44], [2.571, 2.935, 9.77], [8.967, 0.831, 7.12], [5.784, 5.722, 12.52], [6.333, 8.802, 10.971], [7.326, 3.489, 15.582], [7.81, 8.662, 6.737], [7.625, 8.585, 8.37], [9.718, 0.195, 12.741], [3.035, 6.306, 11.21], [6.848, 9.466, 9.53], [8.011, 5.58, 8.164], [2.859, 3.557, 5.702], [8.404, 7.239, 6.208], [9.79, 9.094, 12.267], [5.014, 1.647, 7.178], [8.293, 6.642, 10.493], [10.107, 2.648, 12.223], [6.356, 9.006, 6.105], [0.539, 3.223, 7.9], [4.599, 8.04, 7.904], [6.836, 1.552, 10.838], [9.404, 4.302, 10.149], [9.618, 9.168, 10.637], [5.016, 5.669, 5.854], [3.93, 6.607, 8.33], [7.656, 0.319, 10.125], [1.215, 7.395, 9.11], [2.404, 4.811, 11.524], [9.648, 1.973, 6.171], [4.716, 5.544, 7.432], [0.773, 0.612, 10.718], [10.43, 6.488, 8.888], [6.643, 5.344, 5.77], [5.637, 10.237, 8.694], [2.336, 6.854, 8.088], [2.965, 3.714, 7.314], [6.07, 1.26, 8.325], [7.63, 2.746, 11.576], [5.548, 9.711, 12.21], [10.417, 3.417, 6.381], [4.815, 8.59, 6.374], [0.653, 1.297, 12.237], [9.85, 0.458, 8.414], [1.496, 0.363, 13.548], [2.0, 2.284, 12.223], [8.784, 2.851, 15.285], [1.71, 7.08, 10.624], [3.967, 4.629, 5.107], [7.546, 1.38, 7.678], [0.984, 8.976, 8.979], [1.83, 0.778, 15.107], [3.644, 0.997, 6.589], [3.87, 9.921, 6.159], [9.304, 4.615, 6.15], [3.113, 6.937, 12.699], [1.226, 3.705, 5.399], [9.042, 5.76, 9.403], [8.994, 3.663, 11.607], [8.76, 9.914, 6.332], [3.258, 1.998, 5.343], [0.029, 10.117, 9.646], [3.99, 9.652, 11.976], [5.955, 2.19, 9.647], [8.74, 4.942, 12.575], [3.112, 8.657, 15.035], [2.073, 2.758, 8.266], [6.911, 4.976, 14.965], [3.135, 9.164, 22.071], [10.239, 7.118, 19.698], [0.027, 2.816, 18.003], [1.383, 8.05, 22.356], [3.465, 10.183, 18.058], [7.147, 3.821, 17.161], [6.596, 9.288, 18.715], [6.274, 2.553, 14.691], [3.709, 4.272, 14.414], [8.79, 0.171, 18.968], [5.139, 7.242, 16.357], [3.154, 6.846, 19.693], [3.374, 1.056, 19.713], [6.046, 5.489, 18.857], [10.134, 0.137, 23.459], [8.382, 4.234, 23.885], [4.881, 4.234, 23.893], [3.441, 1.04, 15.416], [8.385, 1.428, 23.834], [1.385, 9.488, 23.883], [7.766, 7.121, 17.653], [4.66, 4.423, 16.784], [4.923, 0.084, 20.296], [10.133, 9.164, 22.07], [8.382, 9.486, 23.885], [4.883, 6.677, 23.836], [3.135, 5.384, 23.461], [10.13, 1.387, 21.874], [3.135, 0.133, 23.462], [1.38, 6.678, 23.828], [1.099, 10.34, 16.203], [1.379, 1.43, 23.832], [1.69, 3.917, 18.753], [10.08, 1.607, 19.619], [1.465, 7.94, 20.233], [6.633, 0.135, 23.461], [3.136, 3.914, 22.07], [8.382, 2.798, 22.359], [8.446, 7.834, 20.226], [6.629, 3.915, 22.072], [3.135, 1.387, 21.879], [4.884, 9.485, 23.888], [8.32, 9.114, 17.744], [6.628, 6.638, 21.879], [1.934, 4.36, 16.753], [6.631, 9.166, 22.069], [8.316, 2.355, 20.241], [10.133, 6.636, 21.875], [8.382, 8.05, 22.359], [6.632, 5.383, 23.463], [5.348, 4.065, 13.372], [4.781, 7.764, 20.206], [3.31, 3.05, 16.018], [0.479, 5.435, 19.148], [5.269, 3.573, 18.575], [1.386, 4.236, 23.885], [3.134, 6.637, 21.878], [4.887, 1.428, 23.837], [4.72, 2.71, 20.282], [8.384, 6.675, 23.829], [1.617, 9.412, 17.911], [6.735, 0.734, 19.758], [10.134, 3.912, 22.07], [4.883, 8.047, 22.36], [1.385, 2.798, 22.358], [10.134, 5.384, 23.458], [3.326, 2.51, 18.077], [6.449, 5.85, 16.854], [6.034, 1.702, 18.233], [4.882, 2.797, 22.362], [6.632, 1.389, 21.877], [6.084, 9.407, 13.697], [1.424, 2.63, 20.256], [0.374, 6.0, 12.877], [10.269, 8.366, 18.08], [8.669, 8.155, 12.952], [3.037, 6.424, 15.732], [7.625, 9.944, 16.102], [4.959, 9.61, 16.358], [4.432, 3.193, 11.829], [1.36, 2.346, 15.271], [7.426, 6.717, 12.184], [1.283, 0.234, 19.369], [0.448, 5.356, 14.889], [0.058, 3.668, 15.995], [3.379, 4.959, 19.249], [6.61, 7.264, 19.662], [2.581, 7.542, 17.853], [0.68, 8.401, 12.744], [7.784, 0.576, 14.184], [2.619, 8.923, 13.159]]}, "structure_after_r2SCAN": {"cell_angstrom": [10.5, 10.5, 29.0], "elements": "O Si O Si O O O Si O O Si Si O O Si Si O Si O Si O O O O O O Si O O Si Si O Si O O O O O O O O O Si O Si Si Si Si O O O O O O O O Si Si O O O O Si Si O O Si O O O O Si O O Hf O Hf O O O O O O O Hf Hf O Hf O O O O O O O O O O O Hf O Hf O O O Hf Hf O Hf O Hf O O O O Hf O O O O O Hf Hf Hf O Hf O Hf O O O O O Hf Hf O Hf Hf Hf O Hf O Hf O O O La O O La O La O O Sc O O Sc O Sc O O La Sc", "tags": "10011010111001110001011000111001110010000001100101111000100010110011111012112111111111122212211122222221211122212221212122211111222121122221112211111111111111111111", "positions_angstrom": [[6.01, 0.807, 11.984], [8.084, 5.656, 6.535], [2.458, 1.23, 7.732], [2.916, 3.274, 11.29], [4.116, 6.336, 9.949], [4.621, 7.228, 5.44], [2.571, 2.952, 9.75], [8.967, 0.831, 7.12], [5.703, 5.827, 12.332], [6.309, 8.809, 10.945], [7.345, 3.621, 15.36], [7.81, 8.662, 6.737], [7.625, 8.585, 8.37], [9.7, 0.268, 12.665], [3.075, 6.343, 11.212], [6.849, 9.471, 9.526], [8.011, 5.58, 8.164], [2.859, 3.557, 5.702], [8.404, 7.239, 6.208], [9.714, 9.16, 12.23], [5.014, 1.647, 7.178], [8.347, 6.692, 10.513], [10.116, 2.696, 12.134], [6.356, 9.006, 6.105], [0.539, 3.223, 7.9], [4.599, 8.04, 7.904], [6.804, 1.567, 10.805], [9.367, 4.315, 10.11], [9.584, 9.212, 10.597], [5.016, 5.669, 5.854], [3.93, 6.607, 8.33], [7.64, 0.335, 10.113], [1.218, 7.399, 9.106], [2.434, 4.848, 11.48], [9.648, 1.973, 6.171], [4.716, 5.544, 7.432], [0.8, 0.636, 10.662], [10.43, 6.488, 8.888], [6.643, 5.344, 5.77], [5.637, 10.237, 8.694], [2.336, 6.854, 8.088], [2.965, 3.714, 7.314], [6.07, 1.26, 8.325], [7.611, 2.733, 11.57], [5.459, 9.727, 12.134], [10.417, 3.417, 6.381], [4.815, 8.59, 6.374], [0.656, 1.343, 12.163], [9.85, 0.458, 8.414], [1.484, 0.396, 13.42], [2.001, 2.338, 12.18], [8.772, 2.937, 15.037], [1.747, 7.117, 10.611], [3.967, 4.629, 5.107], [7.546, 1.38, 7.678], [0.984, 8.976, 8.979], [1.838, 0.862, 14.959], [3.644, 0.997, 6.589], [3.87, 9.921, 6.159], [9.304, 4.615, 6.15], [3.072, 6.978, 12.702], [1.226, 3.705, 5.399], [9.033, 5.787, 9.403], [8.961, 3.673, 11.564], [8.76, 9.914, 6.332], [3.258, 1.998, 5.343], [0.037, 10.126, 9.629], [3.921, 9.646, 11.786], [5.96, 2.232, 9.607], [8.67, 4.945, 12.517], [3.041, 8.814, 14.869], [2.073, 2.758, 8.266], [6.943, 5.105, 14.711], [3.093, 9.4, 21.788], [10.203, 7.29, 19.448], [0.005, 3.013, 17.743], [1.34, 8.286, 22.074], [3.416, 10.359, 17.857], [7.199, 3.995, 16.928], [6.55, 9.459, 18.48], [6.253, 2.68, 14.529], [3.702, 4.365, 14.172], [8.76, 0.36, 18.755], [5.136, 7.342, 16.098], [3.107, 7.004, 19.436], [3.337, 1.245, 19.462], [6.052, 5.656, 18.589], [10.091, 0.373, 23.176], [8.34, 4.47, 23.602], [4.839, 4.47, 23.61], [3.443, 1.147, 15.225], [8.342, 1.664, 23.551], [1.343, 9.724, 23.6], [7.752, 7.292, 17.406], [4.681, 4.547, 16.508], [4.885, 0.285, 20.056], [10.09, 9.4, 21.787], [8.339, 9.722, 23.602], [4.84, 6.913, 23.553], [3.092, 5.62, 23.178], [10.088, 1.623, 21.592], [3.093, 0.369, 23.179], [1.338, 6.914, 23.545], [1.06, 10.484, 16.06], [1.337, 1.666, 23.549], [1.697, 4.101, 18.48], [10.039, 1.816, 19.37], [1.422, 8.166, 19.934], [6.591, 0.371, 23.179], [3.093, 4.15, 21.788], [8.339, 3.034, 22.076], [8.41, 8.058, 19.938], [6.587, 4.151, 21.789], [3.092, 1.623, 21.596], [4.841, 9.721, 23.606], [8.307, 9.284, 17.567], [6.585, 6.874, 21.597], [1.931, 4.491, 16.476], [6.588, 9.402, 21.786], [8.281, 2.59, 19.957], [10.09, 6.872, 21.592], [8.339, 8.286, 22.076], [6.589, 5.619, 23.18], [5.362, 4.152, 13.207], [4.729, 7.939, 19.917], [3.304, 3.165, 15.792], [0.545, 5.645, 18.916], [5.27, 3.752, 18.315], [1.343, 4.472, 23.602], [3.092, 6.873, 21.595], [4.844, 1.664, 23.555], [4.716, 2.899, 20.01], [8.342, 6.911, 23.546], [1.586, 9.561, 17.761], [6.688, 0.925, 19.506], [10.092, 4.148, 21.787], [4.841, 8.283, 22.078], [1.342, 3.034, 22.075], [10.092, 5.62, 23.176], [3.309, 2.68, 17.833], [6.478, 6.005, 16.605], [6.013, 1.865, 17.954], [4.84, 3.033, 22.079], [6.589, 1.625, 21.595], [5.937, 9.473, 13.644], [1.388, 2.844, 19.987], [0.334, 6.023, 12.701], [10.24, 8.523, 17.836], [8.522, 8.322, 12.91], [3.03, 6.547, 15.489], [7.594, 10.076, 15.922], [4.934, 9.702, 16.19], [4.466, 3.209, 11.705], [1.352, 2.428, 15.063], [7.404, 6.754, 12.184], [1.235, 0.433, 19.166], [0.368, 5.455, 14.707], [0.04, 3.749, 15.78], [3.388, 5.136, 18.958], [6.568, 7.442, 19.405], [2.598, 7.719, 17.603], [0.58, 8.421, 12.689], [7.723, 0.669, 14.03], [2.539, 8.997, 13.012]]}, "run_times": ["melt and quench of 2 cells with the learned potential PET-MAD, 64 runs (164 atoms): 2,180 to 5,998 s each on 4 vCPUs (AMD EPYC, Intel Xeon).", "r²SCAN relaxation, 128 runs (164 atoms): 141 to 934 s each on 16 vCPUs (AMD EPYC, Intel Xeon).", "HSE06 single point, 4 runs (164 atoms): 595 to 769 s each on 16 vCPUs (AMD EPYC, Intel Xeon)."]}